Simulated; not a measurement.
{"formula": "Ca3La2YTe6", "space_group": "C2/m", "property": "Bader charges", "method": {"name": "r²SCAN+rVV10, with Bader's analysis of the density", "program": "our DFT code", "known_error": "In our tests on over 100 crystals, our DFT code's and VASP's mean charges of an element differed by 0.01 e in the median, and by about 0.3 e at most, in perchlorates, where our DFT code's match a calculation with all the electrons."}, "notes": ["A Bader charge is not an oxidation state: in a salt it's usually smaller, and in an alloy it also counts how the atoms share the space.", "Our own script averages the atoms' charges, and gives any maximum of the density on a bond between two like atoms of a non-metal or metalloid to those atoms.", "Electrons between the atoms, as in an electride, count as an atom's unless the density has a maximum there.", "The values leave out spin–orbit coupling."], "structure": {"cell": {"a": 19.628, "b": 4.451, "c": 9.026, "beta": 104.3}, "sites": [["Ca", "2a", 0, 0, 0], ["Ca", "4i", 0.3311, 0, 0.6652], ["La", "4i", 0.3313, 0, 0.1615], ["Y", "2c", 0, 0, 0.5], ["Te", "4i", 0.1624, 0, 0.0921], ["Te", "4i", 0.1639, 0, 0.5753], ["Te", "4i", 0.4975, 0, 0.7426]], "relaxed_in": "r²SCAN+rVV10", "starting_structure": "a calculated one from the Alexandria database"}, "values": {"mean_charges_e": {"Ca": 1.43, "La": 1.5, "Y": 1.74, "Te": -1.5}, "mean_basin_volumes_Å3": {"Ca": 14.7, "La": 24.8, "Y": 17.7, "Te": 45.1}}, "ground_state": {"method": "r²SCAN+rVV10", "program": "our DFT code", "energy_above_hull_meV_per_atom": 41, "magnetic_order": "none"}, "run_times": {"this_property": ["Our DFT code, r²SCAN+rVV10 single point with Bader charges (12 atoms, 270 k-points): 29 s on 16 vCPUs (AMD EPYC)."]}}